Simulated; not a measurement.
{"formula": "TaCuZn", "space_group": "I4mm", "property": "plasma frequency and Fermi velocity", "method": {"name": "r²SCAN", "program": "The DFT code and BoltzTraP2 26.3.1", "known_error": "In our tests on 28 metals, its plasma frequencies missed the measured ones by 13% in the median and were mostly too high, most of all in the magnets Fe and FeSn, at 1.7 and 2.6 times the measured."}, "notes": ["BoltzTraP2 interpolated the bands from 387 irreducible k-points. The sums over the Fermi surface are at 300 K, without spin–orbit coupling. The plasma frequency is Drude's, unscreened. All electrons are taken to have one mean free path λ, which isn't calculated. Correlations that make electrons heavier are left out."], "values": {"plasma_frequency_eV": 6.03, "rms_fermi_velocity_1e5_m_per_s": 6.55, "resistivity_times_mean_free_path_1e-16_ohm_m2": 9.13, "lowest_plasma_frequency_eV": 4.73, "highest_plasma_frequency_eV": 6.59, "resistivity_times_mean_free_path_along_best_axis_1e-16_ohm_m2": 7.51, "resistivity_times_mean_free_path_along_worst_axis_1e-16_ohm_m2": 16.0}, "structure": {"cell": {"a": 2.812, "c": 10.858}, "sites": [["Ta", "2a", 0, 0, 0], ["Cu", "2a", 0, 0, 0.3261], ["Zn", "2a", 0, 0, 0.6823]], "relaxed_in": "r²SCAN", "starting_structure": "a calculated one from the Alexandria database"}, "ground_state": {"method": "r²SCAN", "program": "dft", "energy_above_hull_meV_per_atom": 75, "magnetic_order": "none"}, "notes_on_the_results": {"notes": ["The plasma frequency is 6.59 eV in the ab plane and 4.73 along c, with a root mean square of 6.03. On their own k-mesh, these sums have 0.46 states per eV and atom at the Fermi level.", "The resistivity times λ is 7.51 × 10⁻¹⁶ Ω m² in the ab plane and 16.0 along c, with a harmonic mean of 9.13."]}, "run_times": {"this_property": ["r²SCAN single point with band energies, 3 runs (3 atoms, 1,125 k-points): from 15 s (bands at 161 k-points) to 20 s (bands at 387 k-points) on 4 vCPUs (Intel Xeon), summing to 52 s.", "BoltzTraP2, band interpolation and Boltzmann transport, 2 runs (3 atoms, 3 bands): 10 s (387 irreducible k-points) and 12 s (161 irreducible k-points) on 4 vCPUs (AMD EPYC).", "Together these used 4.9 vCPU-minutes."]}}